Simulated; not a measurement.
{"formula": "Ag2MoO2F4", "space_group": "C2/m", "property": "band gap", "method": {"name": "HSE06, without phonons or spin–orbit coupling, but for the values that name the coupling", "program": "dft"}, "notes": ["Coordinates of k are in the reciprocal axes of the conventional cell."], "caution": "The crystal's structure or ground state is in some doubt; see the notes after the results.", "structure": {"cell": {"a": 9.62, "b": 5.36, "c": 4.677, "beta": 101.08}, "sites": [["Ag", "4i", 0.3378, 0, 0.6474], ["Mo", "2a", 0, 0, 0], ["O", "4i", 0.1454, 0, 0.304], ["F", "8j", 0.0916, 0.2573, 0.8193]], "relaxed_in": "r²SCAN+rVV10", "starting_structure": "a calculated one from the Alexandria database"}, "values": {"band_gap_eV": 2.29, "gap_type": "indirect", "valence_top_at": "zone-boundary point k = (0.5, 0.5, 0)", "conduction_bottom_at": "zone-boundary point k = (1, 0, −0.5)", "least_direct_gap_eV": 2.45, "least_direct_gap_at": "zone-boundary point k = (1, 0, −0.5)", "band_gap_with_spin_orbit_eV": 2.27}, "ground_state": {"method": "r²SCAN+rVV10", "program": "dft", "energy_above_hull_meV_per_atom": 109, "band_gap_eV": 1.06, "magnetic_order": "none"}, "notes_on_the_results": {"notes": ["The gap with spin–orbit coupling is HSE06's, less the 0.02 eV that the coupling takes from the gap in r²SCAN on this structure.", "The remaining notes are on the crystal's structure and ground state.", "The crystal's relaxation moved far from the starting structure."]}, "run_times": {"this_property": ["HSE06 single point with band energies (9 atoms, 135 k-points, bands at 5 k-points): 21 s on 16 vCPUs (AMD EPYC).", "r²SCAN single point, 2 runs (9 atoms): 7 s (84 k-points) and 15 s (320 k-points) on 4 vCPUs (AMD EPYC).", "r²SCAN single point with band energies, 2 runs (9 atoms, 84 k-points): 8 s (bands at 12 k-points) and 14 s (bands at 151 k-points) on 4 vCPUs (AMD EPYC).", "r²SCAN+SOC single point with band energies (9 atoms, 84 k-points, with a search for the band edges over many further k-points): 9 s on 16 vCPUs (AMD EPYC).", "Together these used 11 vCPU-minutes.", "Of these, the runs added for a study of the band edges with spin–orbit coupling (methods run: r²SCAN, r²SCAN+SOC) used 5.3 vCPU-minutes.", "A calculation may also rest on runs that weren't added for it."]}}